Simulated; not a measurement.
{"formula": "MnRh", "space_group": "Cmmm", "property": "relaxed structure and formation energy", "method": {"name": "r²SCAN", "program": "dft", "known_error": "On magnetic metals in our tests, it missed measured formation enthalpies by 0.08 eV per atom and volumes by 2% on average. Its competing phases and elements may have used any of our builds. Put on one zero, their energies agreed within 0.13 meV per atom in nine of ten, but about one magnetic run in fifty ended in another state."}, "notes": ["The hull is built from a list of measured and predicted phases of these elements, in the same method. Most of those were relaxed by a learned potential and then loosely by DFT, which in a few left the potential's cell as it was.", "In our tests the cohesive energies of 22 transition metals missed by 0.4 eV per atom on average, and a compound carries its elements' errors in proportion.", "The states at the Fermi level are averaged over about 0.1 eV.", "A label such as Mn1 counts that element's sites, in the structure's order.", "The formation energy is relative to antiferromagnetic δ-Mn (lower in r²SCAN than its usual form) and fcc Rh.", "r²SCAN can give a metal moments that are too large, or that the real one lacks, and can choose the wrong order.", "r²SCAN's large moments on Mn made several metals' volumes over 5% too large in our tests."], "values": {"formation_energy_eV_per_atom": -0.381, "energy_above_hull_meV_per_atom": 39, "cohesive_energy_eV_per_atom": 4.72, "band_gap_eV": 0.0, "states_at_fermi_level_per_eV_per_atom": 0.69, "unenhanced_sommerfeld_coefficient_mJ_per_K2_per_mol_of_atoms": 1.63, "density_g_per_cm3": 9.51, "volume_Å3_per_atom": 13.78, "magnetic_order": "ferrimagnetic", "kind_of_order_is_decided_in_this_method": true, "net_moment_μB_per_formula_unit": 1.22, "dimensions_of_bonding": 3, "is_polar": false, "nearest_neighbours_Å": {"Mn–Rh": 2.63}, "neighbours": {"Mn1": "8 Rh (4 at 2.63 and 4 at 2.69 Å) and 4 Mn at 2.71 Å [cuboctahedron]", "Mn2": "8 Rh (4 at 2.63, 2 at 2.67 and 2 at 2.80 Å) and 4 Mn (2 at 2.71 and 2 at 2.78 Å) [cuboctahedron]", "Rh1": "8 Mn (4 at 2.63 and 4 at 2.67 Å) and 4 Rh at 2.73 Å [cuboctahedron]", "Rh2": "8 Mn (4 at 2.63, 2 at 2.69 and 2 at 2.80 Å) and 4 Rh at 2.73 Å [cuboctahedron]"}, "lowest_mixture_of_other_formulas": [{"formula": "Mn3Rh5", "space_group": "Amm2", "share_of_atoms": 0.571, "formation_energy_eV_per_atom": -0.283, "structure_is_by_analogy": true}, {"formula": "Mn2Rh", "space_group": "Cmcm", "share_of_atoms": 0.429, "formation_energy_eV_per_atom": -0.39, "structure_is_from": "Alexandria"}], "energy_above_that_mixture_meV_per_atom": -52}, "measured": ["Measured on MnRh (Pm-3m): volume 14.10 Å³/atom (diffraction).", "Measured on MnRh (Pm-3m): volume 14.20 Å³/atom (diffraction)."], "structure": {"cell": {"a": 3.658, "b": 11.949, "c": 3.783}, "sites": [["Mn", "2a", 0, 0, 0], ["Mn", "4j", 0, 0.1626, 0.5], ["Rh", "2c", 0.5, 0, 0.5], ["Rh", "4i", 0, 0.3349, 0]], "relaxed_in": "r²SCAN", "before_relaxation": {"source": "a calculated one from the Alexandria database", "space_group": "Cmmm", "cell": {"a": 3.697, "b": 11.728, "c": 3.763}, "sites": [["Mn", "2a", 0, 0, 0], ["Mn", "4j", 0, 0.1613, 0.5], ["Rh", "2c", 0.5, 0, 0.5], ["Rh", "4i", 0, 0.3349, 0]]}}, "notes_on_the_results": {"notes": ["DFT reaches this structure both by itself and after a learned potential has taken the relaxation's first steps. No distortion of lower symmetry was looked for, except any that an order of spins or orbitals brings, so the crystal may be unstable against one.", "The crystal lies 39 meV per atom above another structure of this formula, a measured one (COD 1522186) in space group Pm-3m. That structure has a formation energy of −0.420 eV per atom and 14.0 Å³ per atom, and is listed with 2 atoms in its primitive cell. On its own mesh of k-points, that structure's gap is zero in r²SCAN."]}, "run_times": {"relaxation_and_ground_state": ["The learned potential PET-OMat, first guess at the structure, which DFT may not use (6 atoms): 8 s on 4 vCPUs (Intel Xeon).", "r²SCAN single point, 28 runs (spin-polarised): from 10 s (6 atoms, 144 k-points) to 80 s (6 atoms, 1,080 k-points) on 4 vCPUs (Intel Xeon), summing to 13 min.", "r²SCAN single point, 13 runs (12 atoms, spin-polarised): from 7 s to 28 s (both of those: 240 k-points, light settings) on 16 vCPUs, summing to 3.6 min.", "r²SCAN relaxation, 8 runs (spin-polarised): from 11 s (6 atoms, 1,080 k-points, 4 steps) to 55 s (12 atoms, 240 k-points, 6 steps) on 16 vCPUs, summing to 3.5 min.", "r²SCAN relaxation, 2 runs (6 atoms, 200 k-points, spin-polarised): 18 s (2 steps) and 36 s (9 steps) on 4 vCPUs (Intel Xeon).", "r²SCAN single point with band energies (6 atoms, 1,080 k-points, bands at 415 k-points, spin-polarised): 24 s on 16 vCPUs (Intel Xeon).", "Together these used 2.9 vCPU-hours."]}}